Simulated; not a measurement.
{"formula": "NbPdGa", "space_group": "I4mm", "property": "band gap", "method": {"name": "HSE06, without phonons or spin–orbit coupling", "program": "dft", "known_error": "In our tests HSE06 closed several narrow gaps, of up to 0.3 eV, and an optical one of 0.75 eV. A zero can also be false where the real crystal has a lower symmetry."}, "values": {"band_gap_eV": 0.0}, "structure": {"cell": {"a": 2.907, "c": 11.008}, "sites": [["Nb", "2a", 0, 0, 0], ["Pd", "2a", 0, 0, 0.3168], ["Ga", "2a", 0, 0, 0.6704]], "relaxed_in": "r²SCAN", "starting_structure": "a calculated one from the Alexandria database"}, "ground_state": {"method": "r²SCAN", "program": "dft", "energy_above_hull_meV_per_atom": 52, "band_gap_eV": 0.0, "magnetic_order": "none"}, "run_times": {"this_property": ["HSE06 single point with band energies (3 atoms, 486 k-points, bands at 8 k-points): 14 s on 16 vCPUs (AMD EPYC)."]}}